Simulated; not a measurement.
{"formula": "Pb4Ga4GeS12", "space_group": "P-42_1c", "property": "relaxed structure and ground state", "method": {"name": "B3LYP", "program": "dft", "in_general": "The crystal is relaxed with density functional theory in a plane-wave PAW code, using B3LYP, a hybrid functional that was fitted to molecules, with a fifth of exact exchange, with spin. DFT starts from a learned potential's guess (PET-MAD or PET-OMat) where that lies near the starting structure, and from the starting structure too where the guess goes far. A few collinear magnetic orders are tried wherever a moment survives, and the relaxation keeps the starting symmetry unless such an order lowers it. All this is at 0 K, for perfectly ordered crystals, without zero-point energy, spin–orbit coupling, a Hubbard U or long-range dispersion forces. Here r²SCAN relaxes each crystal first and searches its magnetic orders. B3LYP then relaxes it again on a coarser k-mesh, and its energy is corrected to the usual mesh by the change that r²SCAN shows between the two. In HSE06, where we tested it, that leaves an error of about 2 meV per atom in an insulator, and up to 20 in a metal. Where both functionals give a crystal no moments and a gap of over 0.15 eV, and r²SCAN shows that the coarser mesh displaces its structure, that is corrected in the same way.", "caveats": ["Spin–orbit coupling, which is left out, may narrow this gap. In our tests on 186 insulators with lead, pooled over methods from PBE and r²SCAN to hybrids and G₀W₀, it took 0.3 eV off the gap in the median, and up to 1.4."]}, "values": {"volume_Å3_per_atom": 26.61, "density_g_per_cm3": 4.65, "formation_energy_eV_per_atom": -0.713, "band_gap_eV": 3.68, "least_direct_gap_eV": 3.84, "magnetic_order": "none"}, "structure": {"cell": {"a": 13.119, "c": 6.493}, "sites": [["Pb", "8e", 0.0035, 0.3173, 0.3868], ["Ga", "8e", 0.1484, 0.7632, 0.9609], ["Ge", "2a", 0, 0, 0], ["S", "8e", 0.0231, 0.6399, 0.9713], ["S", "8e", 0.0926, 0.0984, 0.2135], ["S", "8e", 0.189, 0.7896, 0.3058]], "relaxed_in": "B3LYP", "starting_structure": "a measured one from the Crystallography Open Database", "before_relaxation": {"space_group": "P-42_1c", "cell": {"a": 12.673, "c": 6.128}, "sites": [["Pb", "8e", 0.0106, 0.3139, 0.4118], ["Ga", "8e", 0.1482, 0.7645, 0.9509], ["Ge", "2a", 0, 0, 0], ["S", "8e", 0.0176, 0.6401, 0.9641], ["S", "8e", 0.0933, 0.0957, 0.2388], ["S", "8e", 0.1912, 0.797, 0.3044]]}}, "measured": ["Measured at an unlisted temperature: a = 12.673 Å and c = 6.128 Å (Chen et al., Inorganic Chemistry, 2013; COD 4335589). The relaxed volume is 13.6% larger. In the measured cell, the relaxed fractional coordinates put every atom within 0.19 Å of its measured place."], "notes_on_the_results": {"notes": ["Relaxed Pb₄Ga₄GeS₁₂: space group P-42_1c, 42 atoms in the primitive cell, 26.61 Å³ per atom, 4.65 g/cm³", "Neighbours: Pb has 5 S at 2.78 to 3.30 Å [2 more S at 3.77 to 3.85 Å]. Ga has 4 S at 2.30 to 2.33 Å [GaS₄ tetrahedron, angles 104 to 115°]. Ge has 4 S at 2.25 Å [GeS₄ tetrahedron, angles 104 to 112°]. S1 has 1 Ga at 2.31 Å and 3 Pb (1 at 2.78, 1 at 2.87 and 1 at 3.29 Å). S2 has 1 Ge at 2.25 Å, 1 Ga at 2.30 Å (Ge–S–Ga 108°) and 1 Pb at 3.30 Å. S3 has 2 Ga at 2.32 and 2.33 Å (113° apart) and 1 Pb at 2.94 Å. The shortest Pb–Ga distance is 3.56 Å, Ga–Ge 3.68 Å and Ga–Ga 3.88 Å.", "Formation energy: −0.713 eV per atom, from fcc Pb (space group Fm-3m), α-Ga (space group Cmce), Ge (space group Fd-3m) and orthorhombic S₈ (space group Fddd).", "Magnetism: no moments.", "r²SCAN had relaxed the crystal to 24.15 Å³ per atom.", "Band gap (B3LYP): 3.68 eV, indirect, from M to A. The least direct gap is 3.84 eV, at A. Spin–orbit coupling, which is left out, may narrow this gap. In our tests on 186 insulators with lead, pooled over methods from PBE and r²SCAN to hybrids and G₀W₀, it took 0.3 eV off the gap in the median, and up to 1.4. On this structure r²SCAN's gap is 2.81 eV, and its least direct gap is 2.96 eV."]}, "run_times": {"this_calculation": ["The learned potential PET-MAD, first guess at the structure, which DFT may not use (42 atoms): 26 s on 4 vCPUs (AMD EPYC).", "r²SCAN single point, 3 runs (42 atoms): from 16 s (32 k-points) to 20 s (54 k-points) on 16 vCPUs (AMD EPYC), summing to 54 s.", "r²SCAN single point (42 atoms, 6 k-points): 23 s on 4 vCPUs (AMD EPYC).", "r²SCAN relaxation (42 atoms, 12 k-points, 5 steps): 40 s on 16 vCPUs (AMD EPYC).", "B3LYP relaxation (42 atoms, 6 k-points, 8 steps): 3.2 min on 32 vCPUs (AMD EPYC).", "r²SCAN single point with band energies, 2 runs (42 atoms, 8 k-points): 30 s (bands at 25 k-points) and 34 s (bands at 33 k-points) on 16 vCPUs (AMD EPYC).", "B3LYP single point with band energies (42 atoms, 4 k-points, bands at 3 k-points): 79 s on 32 vCPUs (AMD EPYC).", "Together these used 3.2 vCPU-hours."]}}